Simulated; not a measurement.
{"formula": "Mo2Cr21C6", "space_group": "Fm-3m", "property": "plasma frequency and Fermi velocity", "method": {"name": "r²SCAN", "program": "The DFT code and BoltzTraP2 26.3.1", "known_error": "In our tests on 28 metals, its plasma frequencies missed the measured ones by 13% in the median and were mostly too high, most of all in the magnets Fe and FeSn, at 1.7 and 2.6 times the measured."}, "notes": ["BoltzTraP2 interpolated the bands from 868 irreducible k-points. The sums over the Fermi surface are at 300 K, without spin–orbit coupling, averaged over magnetic domains. The plasma frequency is Drude's, unscreened. All electrons are taken to have one mean free path λ, which isn't calculated. Correlations that make electrons heavier are left out.", "These are the figures of the magnetic order that is given, and can change much with that order.", "The remaining notes are on the crystal's structure and ground state.", "r²SCAN puts the magnetic metals Cr, Fe and Co too low in energy beside many of their compounds, so one that has been made can seem unstable, most of all where that element is among its competing phases.", "r²SCAN can give a metal moments that are too large, or that the real one lacks, and can choose the wrong order."], "caution": "The crystal's structure or ground state is in some doubt; see the notes after the results.", "structure": {"cell": {"a": 10.709}, "sites": [["Mo", "8c", 0.25, 0.25, 0.25], ["Cr", "4a", 0, 0, 0], ["Cr", "32f", 0.384, 0.384, 0.384], ["Cr", "48h", 0, 0.1703, 0.1703], ["C", "24e", 0.2732, 0, 0]], "relaxed_in": "r²SCAN", "starting_structure": "a calculated one from the Materials Project"}, "values": {"plasma_frequency_eV": 1.06, "rms_fermi_velocity_1e5_m_per_s": 0.82, "resistivity_times_mean_free_path_1e-16_ohm_m2": 39.3, "spin_polarisation_of_current_percent": 8}, "ground_state": {"method": "r²SCAN", "program": "dft", "energy_above_hull_meV_per_atom": 111, "magnetic_order": "ferrimagnetic", "kind_of_order_is_decided_in_this_method": false}, "notes_on_the_results": {"notes": ["The mean plasma frequency is 0.78 eV for the majority spin and 0.72 eV for the minority spin, which add in squares. In these sums the two spins have 0.32 and 0.35 states per eV and atom, with root-mean-square velocities of 0.87 and 0.78 × 10⁵ m/s. With one relaxation time, the current's spin polarisation is 8%, in favour of the majority spin.", "The remaining notes are on the crystal's structure and ground state.", "The magnetic order is undecided, since the lowest states are too close to rank with confidence.", "In its magnetic order, a distortion strains the crystal by up to 0.2% and shifts atoms by up to 0.05 Å, which is averaged out in the structure that is given."]}, "run_times": {"this_property": ["r²SCAN single point with band energies, 10 runs (29 atoms, 7×7×7 k-mesh, spin-polarised): from 6.1 min (bands at 112 k-points) to 15 min (bands at 289 k-points) on 16 vCPUs, summing to 78 min.", "BoltzTraP2, band interpolation and Boltzmann transport, 3 runs (29 atoms, 26 bands): from 10 s (868 irreducible k-points) to 13 s (365 irreducible k-points) on 4 vCPUs (AMD EPYC), summing to 34 s.", "Together these used 21 vCPU-hours."]}}